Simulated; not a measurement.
{"formula": "Pd2Cu5Ag2", "space_group": "C2/m", "property": "optical response and colour of a metal", "method": {"name": "r²SCAN", "program": "dft", "known_error": "In our tests on 21 metals, its reflectance near 633 nm missed the measured one by 4 percentage points in the median, but by 19 to 28 in copper, TiN and AuAl₂, and in an earlier test by 38 in VN."}, "notes": ["The spectrum is that of independent particles, without local fields or spin–orbit coupling. The free electrons' damping isn't calculated, but taken as 0.1 eV. The transitions between bands are smeared by 0.1 eV, and their lifetimes, which would smooth peaks and dips, are left out.", "A reflectance is a flat surface's at normal incidence, and the colour is that of its mirror reflection in daylight. They and ε are means over polarisations. The film is free-standing and has that mean ε, and the sunlight is AM1.5G. The sphere is far smaller than the wavelength, and a value for a range is a mean over photon energy.", "r²SCAN puts the filled d bands of Cu and Ag too high, so any transitions from them begin too low, in a true metal by some tenths of an eV.", "The lowest plasmon is taken as the first energy at which ε₁ rises through zero with an ε₂ under 2, or under 5 if that zero is sharp."], "structure": {"cell": {"a": 11.205, "b": 3.86, "c": 5.942, "beta": 108.6}, "sites": [["Pd", "4i", 0.4373, 0, 0.681], ["Cu", "2a", 0, 0, 0], ["Cu", "4i", 0.218, 0, 0.3154], ["Cu", "4i", 0.3344, 0, 0.0062], ["Ag", "4i", 0.1191, 0, 0.6741]], "relaxed_in": "r²SCAN", "starting_structure": "a calculated one from the Alexandria database"}, "values": {"unscreened_plasma_energy_of_free_electrons_eV": 6.44, "least_unscreened_plasma_energy_over_polarisations_eV": 5.97, "polarisation_of_plasmon_and_onset": "in the direction in which the crystal conducts best", "lowest_plasmon_eV": null, "interband_onset_eV": null, "reflectance_percent": {"450 nm": 54, "550 nm": 60, "633 nm": 65, "650 nm": 66}, "permittivity_at_633_nm": {"ε1": -9.5, "ε2": 13}, "interband_ε2": {"0.5 eV": 81, "0.75 eV": 38, "1 eV": 16, "1.25 eV": 12, "1.5 eV": 13, "2 eV": 12, "3 eV": 8.4, "5 eV": 4.8}, "plasmonic_quality_−ε1/ε2_at_633_nm": 0.74, "colour_CIELAB": {"L*": 82, "a*": 1, "b*": 6, "C*": 6}, "sunlight_absorbed_by_an_opaque_piece_percent": 29, "daylight_through_a_10_nm_film_percent": 33, "width_of_hyperbolic_range_eV": 0.0, "absorption_of_a_small_sphere_in_water_um2_per_um3": {"400 to 700 nm": 24, "700 to 1350 nm": 4.4}, "mean_interband_ε2_from_800_to_2500_nm": 26}, "ground_state": {"method": "r²SCAN", "program": "dft", "energy_above_hull_meV_per_atom": 64, "magnetic_order": "none"}, "notes_on_the_results": {"notes": ["The free electrons' plasma energy is 6.44 eV (6.7 at 35° from a, 6.6 along b and 6.0 at 17° from c). The plasmon is given for light polarised in the direction in which the crystal conducts best. That polarisation's ε₁ first rises through zero at 7.15 eV, but with an ε₂ of 2.6 that is too damped to count as a plasmon. With such a loss a zero counts only if its width is under a fifth of its energy, and this one's width is 4.66 eV. That polarisation has no plasmon up to 24 eV.", "For light polarised in the direction in which the crystal conducts best, the ε₂ of the transitions between bands is already over 1 at 0.3 eV, the lowest energy that is looked at, so no onset is given.", "At 633 nm, depending on the polarisation, the reflectance runs from 64 to 66%, a contrast of 2 points.", "The absorption of a small sphere of it in water has no strong, clear peak between 0.5 and 5 eV, but rises to 94 μm² per μm³ by 5 eV. The sphere's plasmon needs ε₁ near −3.5 and a small ε₂.", "From 7.15 eV to 7.25 eV, ε₁ is negative for one polarisation and positive for another. But to count as hyperbolic it has to be larger in size than ε₂ in both, and no such range is 0.05 eV wide. Within that stretch it comes nearest at 7.19 eV, where ε is −0.05 + 2.6i along b and 0.05 + 2.6i at 51° from c."]}, "run_times": {"this_property": ["r²SCAN single point with independent-particle optics (9 atoms, 512 k-points, 256-point k-mesh for the optics, 136 bands, k·p interpolation between the k-points): 4.0 min on 4 vCPUs (Intel Xeon)."]}}